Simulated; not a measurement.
{"material": "amorphous Si₅₁Ca₄₉ oxynitride with 26% N", "nominal_atomic_percent": {"Ca": 20.97, "N": 14.87, "O": 42.33, "Si": 21.83}, "how_its_cells_were_made": "The learned potential PET-MAD-S 1.6 cooled 6 melts of about 101 atoms (starting temperature 3800 to 4200 K) at 83 to 93 K/ps, with its pressure corrected to DFT's, to 45% of their starting temperature, and then to 300 K in a few ps. VASP, in r²SCAN+rVV10 without spin, then relaxed each glass's atoms and volume at 0 K. Springs kept the hot anions from pairing. So fast a quench leaves more disorder than a real glass has, and the composition may really crystallise or unmix.", "cells": 6, "density": {"method": "The volume that VASP's r²SCAN+rVV10 gave after the learned potential's quench.", "known_error": "It was 4% from the measured density (root mean square) in 45 oxide glasses and dense films.", "g_per_cm3": 2.9}, "thermal_conductivity": {"method": "Calculated by the harmonic theory of Allen and Feldman, in r²SCAN+rVV10 without spin, by our plane-wave PAW DFT code. That relaxed each cell's atoms again at its volume, to 0.003 eV/Å, and found its force constants by perturbation theory, at 500 eV and Γ. They were interpolated to 4×4×4 wavevectors, with the long-ranged forces of the Born charges. A mode's diffusivity sums its couplings to the others by the heat flux, and we gave that sum's delta function a Gaussian's standard deviation of 1.2 to 1.3 meV, which is four spacings of the lower half of the modes. The modes have Bose–Einstein statistics, and the structure is frozen at every temperature. Anharmonicity, the long free paths of sound waves, any electrons' heat and a film's interfaces are left out.", "known_error": "It usually reads low, and it failed its check on films. For about 55 bulk oxide glasses at room temperature, it gave a median 0.8 of the measured value, and 0.65 to 1.1 for eight in ten. About a quarter of those were measured as diffusivities, which we multiplied by our own heat capacities. For 19 oxide and nitride films the median was 0.8 too, but that range was 0.5 to 1.6, and it predicted the changes between one laboratory's films no better than assuming none. In–Zn and In–Ga–Zn oxides read 0.45 to 0.75, and no oxide of Hf or Zr could be checked. Other temperatures are nearly unchecked, and the cold values can be much lower still, as Si₃N₄'s was at 100 K.", "numerical_tests": "In tests on three to fourteen oxide cells each, other k-points, a higher cutoff or HSE06 moved the value at 300 K by under 2%. Twice the atoms moved Al₂O₃'s by 2%, and SiO₂'s by −1 ± 8%. VASP's force constants, with our own sum, agreed within 3% in two cells.", "at_300_k_w_per_m_k": 0.859, "its_standard_error_over_the_cells": 0.005, "by_cell_at_300_k_w_per_m_k": {"1": 0.843, "2": 0.857, "3": 0.854, "4": 0.858, "5": 0.878, "6": 0.866}, "thermal_diffusivity_at_300_k_mm2_per_s": 0.413, "by_temperature_w_per_m_k": {"100 K": 0.46, "150 K": 0.628, "200 K": 0.735, "250 K": 0.808, "300 K": 0.859, "400 K": 0.926, "500 K": 0.966, "600 K": 0.991}}, "minimum_thermal_conductivity": {"method": "Cahill and Pohl's formula, for comparison, with the speeds of sound from Voigt's averages of VASP's r²SCAN+rVV10 elastic constants. For those a learned potential proposed how the ions follow a strain.", "known_error": "For about 75 oxides and nitrides, the value at 300 K was a median 1.0 times the measured one, and 0.7 to 1.6 for eight in ten. Such cells' Young's moduli average about a fifth under the measured ones, so the speeds are probably a tenth low.", "longitudinal_and_transverse_speeds_km_per_s": [6.46, 3.49], "at_300_k_w_per_m_k": 1.1, "at_high_temperature_w_per_m_k": 1.3}, "thermodynamics": {"method": "Our harmonic sums over the same r²SCAN+rVV10 modes of our DFT code, at constant volume.", "known_error": "They weren't checked against measurements. They leave out anharmonicity, expansion, the glass transition and the configurational entropy.", "heat_capacity_j_per_g_k": {"100 K": 0.276, "150 K": 0.429, "200 K": 0.549, "250 K": 0.644, "300 K": 0.719, "400 K": 0.825, "500 K": 0.893, "600 K": 0.937}, "vibrational_entropy_at_300_k_j_per_k_and_mole_of_atoms": 16.6, "zero_point_energy_mev_per_atom": 85.9}, "vibrations": {"method": "Our sums over the same harmonic r²SCAN+rVV10 modes and Allen–Feldman diffusivities of our DFT code, with the cells pooled. A participation ratio is 1 where all atoms share a mode's energy equally.", "known_error": "They weren't checked against measurements. In four cells of various glasses, VASP's wavenumbers agreed within about 5 cm⁻¹ (root mean square). So small a cell describes the lowest band poorly, and overstates a localised mode's participation ratio.", "columns": ["per cent of the modes", "their mean diffusivity in mm²/s", "per cent of the conductivity at 300 K", "their mean participation ratio at Γ", "per cent of the infrared intensity at Γ, by the Born charges of every cell"], "by_wavenumber_per_cm": {"0 to 100": [5.7, 0.856, 17.3, 0.29, 1.0], "100 to 200": [16.2, 0.589, 32.8, 0.36, 4.2], "200 to 300": [16.4, 0.448, 23.6, 0.41, 7.6], "300 to 400": [13.8, 0.306, 12.1, 0.42, 8.1], "400 to 500": [11.4, 0.248, 7.0, 0.39, 10.1], "500 to 600": [8.2, 0.208, 3.6, 0.33, 6.6], "600 to 700": [4.3, 0.086, 0.6, 0.2, 3.4], "700 to 800": [4.7, 0.09, 0.6, 0.16, 7.3], "800 to 900": [5.9, 0.131, 0.8, 0.16, 18.2], "900 to 1000": [7.6, 0.17, 1.0, 0.16, 18.7], "1000 to 1100": [4.1, 0.196, 0.5, 0.1, 10.3], "1100 to 1200": [1.5, 0.095, 0.1, 0.04, 4.1], "1200 to 1300": [0.2, 0.019, 0.0, 0.02, 0.5]}}, "dielectric_response": {"method": "Perturbation theory in r²SCAN+rVV10 by our DFT code, on a shifted 2×2×2 mesh, with the ions' part from the harmonic modes at Γ. One soft mode can dominate that part in a cell, so these are medians over every cell.", "known_error": "These weren't themselves checked against measurements. In 356 oxide cells both constants were a median 2% above those of a method in VASP, whose static constant erred by about 25% against measured oxides. That one was 1.6 to 1.8 times too high for five of nine films with much La or Zr, and only 0.4 to 0.6 of the four highest measured constants, those of Nb₂O₅, SrTa₂O₆, LaLuO₃ and a bismuth borate.", "electronic_dielectric_constant": 3.1, "static_dielectric_constant": 11.2, "mean_born_charges_e": {"Ca": 2.37, "N": -2.23, "O": -1.92, "Si": 2.96}}, "run_times": ["r²SCAN+rVV10 relaxation, perturbation theory with a field and Allen–Feldman sums in our DFT code, 6 runs (96 to 105 atoms): 376 to 551 s each on 16 vCPUs (AMD EPYC)."]}